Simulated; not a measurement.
{"material": "amorphous B₀.₇Ca₀.₃O₁.₃₅ on GaN", "family": "amorphous insulators on GaN and silicon carbide", "design": {"channel": "GaN", "host": "B", "guest": "Ca", "share": 0.3, "nitrogen": 0}, "what": "one periodic stack of amorphous B₀.₇Ca₀.₃O₁.₃₅ and GaN(0001), with two interfaces", "formula": "Ca17Ga120B40H18N120O86", "method": "Quenched from the melt with the learned potential PET-MAD, and partly relaxed in r²SCAN with the channel's inner planes held. The barriers use this stack's line-up, HSE06 edges for the channel, and dielectric-dependent PBE0 edges for the vibrating glass. The channel is two mirrored halves, whose backs are capped with hydrogen and face each other across a gap.", "check_against_measurements": {"summary": "Barriers for holes were compared with 18 photoemission values from three groups, mostly of simple oxides on GaN. A change of insulator within one group's values was 0.63 eV off, against 1.03 eV for predicting no change, but among the metal oxides alone it was hardly better than predicting no change. Barriers for electrons failed the same check (1.6 eV off, no better than no change), and oxynitrides, the interface's own dipole and the other properties are unchecked.", "properties": {"barrier for holes": {"bar": "missed, with an error in a change of 0.63 eV, where 0.5 was allowed and predicting no change gives 1.03", "least_change_taken_as_resolved": "0.65 eV"}}, "failed": {"barrier for electrons": "an error in a change of 1.63 eV, against a bar of 0.50 and 1.60 for predicting no change"}}, "known_limit": "Against 12 measured cases on GaN and SiC, ten of this method's conduction edges were within about 0.8 eV, as often high as low. MgO's was about 3 eV too low, and that of an oxide of Al and Ti 1.5 eV too high. So a change in the barrier for electrons between insulators was no better than predicting none.", "caveats": ["By our own rule, a cell is partly crystallised if its cations' strongest Bragg peak is over half a perfect crystal's. Glassy ones have 0.15 to 0.4 of it, and some lie between.", "The hybrid's gaps of these glasses can miss those of real films by about 2 eV either way. Silica's is 9.9 eV against a measured 8.9 (Afanas'ev and Stesmans, 2000), and MgO's barriers on GaN are 2.3 eV for holes and 0.1 for electrons, against a measured 1.2 and 2.8 (Supardan and colleagues, 2019)."], "quench_ps": 13.8, "partly_crystallised": false, "strongest_bragg_peak_of_the_cations": 0.122, "barriers_ev": {"electrons": 2.963, "holes": 2.171}, "r2scan_gap_at_one_k_point_ev": 1.718, "largest_force_left_ev_angstrom": 0.289, "structure_from_learned_potential": {"lattice_angstrom": [[9.567, 5.524, 0.0], [-9.567, 5.524, 0.0], [0.0, 0.0, 51.55]], "sites_fractional": [["Ga", 0.0029, 0.5017, 0.5436], ["Ga", 0.168, 0.8278, 0.5436], ["Ga", 0.0053, 0.0049, 0.5458], ["Ga", 0.1678, 0.3335, 0.5426], ["Ga", 0.3436, 0.6646, 0.5423], ["Ga", 0.3371, 0.1574, 0.5467], ["Ga", 0.5034, 0.4963, 0.5433], ["Ga", 0.6698, 0.8323, 0.5466], ["Ga", 0.5004, 0.9996, 0.5444], ["Ga", 0.6677, 0.3322, 0.5434], ["Ga", 0.8329, 0.6621, 0.5446], ["Ga", 0.8316, 0.1696, 0.5443], ["N", 0.1737, 0.6637, 0.531], ["N", 0.3321, 0.9936, 0.5314], ["N", 0.1736, 0.1665, 0.5329], ["N", 0.3375, 0.495, 0.5304], ["N", 0.5075, 0.8367, 0.5322], ["N", 0.4977, 0.3247, 0.5319], ["N", 0.6694, 0.6689, 0.5318], ["N", 0.8364, 0.0021, 0.5336], ["N", 0.6646, 0.1637, 0.531], ["N", 0.836, 0.5001, 0.5311], ["N", 0.0007, 0.8335, 0.5336], ["N", 0.9993, 0.3332, 0.5315], ["Ga", 0.1677, 0.6662, 0.4936], ["Ga", 0.3336, 0.9997, 0.494], ["Ga", 0.1684, 0.1663, 0.4946], ["Ga", 0.3341, 0.4992, 0.4932], ["Ga", 0.5019, 0.8347, 0.4942], ["Ga", 0.499, 0.3313, 0.4942], ["Ga", 0.6671, 0.6677, 0.4942], ["Ga", 0.8334, 0.0, 0.4949], ["Ga", 0.6662, 0.166, 0.4937], ["Ga", 0.8336, 0.5001, 0.4937], ["Ga", 0.9998, 0.8335, 0.4947], ["Ga", 0.9994, 0.3333, 0.4938], ["N", 0.0, 0.5, 0.4815], ["N", 0.1667, 0.8333, 0.4815], ["N", 0.0, 0.0, 0.4815], ["N", 0.1667, 0.3333, 0.4815], ["N", 0.3333, 0.6667, 0.4815], ["N", 0.3333, 0.1667, 0.4815], ["N", 0.5, 0.5, 0.4815], ["N", 0.6667, 0.8333, 0.4815], ["N", 0.5, 0.0, 0.4815], ["N", 0.6667, 0.3333, 0.4815], ["N", 0.8333, 0.6667, 0.4815], ["N", 0.8333, 0.1667, 0.4815], ["Ga", 0.0, 0.5, 0.4435], ["Ga", 0.1667, 0.8333, 0.4435], ["Ga", 0.0, 0.0, 0.4435], ["Ga", 0.1667, 0.3333, 0.4435], ["Ga", 0.3333, 0.6667, 0.4435], ["Ga", 0.3333, 0.1667, 0.4435], ["Ga", 0.5, 0.5, 0.4435], ["Ga", 0.6667, 0.8333, 0.4435], ["Ga", 0.5, 0.0, 0.4435], ["Ga", 0.6667, 0.3333, 0.4435], ["Ga", 0.8333, 0.6667, 0.4435], ["Ga", 0.8333, 0.1667, 0.4435], ["N", 0.1667, 0.6667, 0.4311], ["N", 0.3333, 1.0, 0.4311], ["N", 0.1667, 0.1667, 0.4311], ["N", 0.3333, 0.5, 0.4311], ["N", 0.5, 0.8333, 0.4311], ["N", 0.5, 0.3333, 0.4311], ["N", 0.6667, 0.6667, 0.4311], ["N", 0.8333, 1.0, 0.4311], ["N", 0.6667, 0.1667, 0.4311], ["N", 0.8333, 0.5, 0.4311], ["N", 0.0, 0.8333, 0.4311], ["N", 1.0, 0.3333, 0.4311], ["Ga", 0.1667, 0.6667, 0.3931], ["Ga", 0.3333, 1.0, 0.3931], ["Ga", 0.1667, 0.1667, 0.3931], ["Ga", 0.3333, 0.5, 0.3931], ["Ga", 0.5, 0.8333, 0.3931], ["Ga", 0.5, 0.3333, 0.3931], ["Ga", 0.6667, 0.6667, 0.3931], ["Ga", 0.8333, 1.0, 0.3931], ["Ga", 0.6667, 0.1667, 0.3931], ["Ga", 0.8333, 0.5, 0.3931], ["Ga", 0.0, 0.8333, 0.3931], ["Ga", 1.0, 0.3333, 0.3931], ["N", 0.0, 0.5, 0.3807], ["N", 0.1667, 0.8333, 0.3807], ["N", 0.0, 0.0, 0.3807], ["N", 0.1667, 0.3333, 0.3807], ["N", 0.3333, 0.6667, 0.3807], ["N", 0.3333, 0.1667, 0.3807], ["N", 0.5, 0.5, 0.3807], ["N", 0.6667, 0.8333, 0.3807], ["N", 0.5, 0.0, 0.3807], ["N", 0.6667, 0.3333, 0.3807], ["N", 0.8333, 0.6667, 0.3807], ["N", 0.8333, 0.1667, 0.3807], ["Ga", 0.0, 0.5, 0.3428], ["Ga", 0.1667, 0.8333, 0.3428], ["Ga", 0.0, 0.0, 0.3428], ["Ga", 0.1667, 0.3333, 0.3428], ["Ga", 0.3333, 0.6667, 0.3428], ["Ga", 0.3333, 0.1667, 0.3428], ["Ga", 0.5, 0.5, 0.3428], ["Ga", 0.6667, 0.8333, 0.3428], ["Ga", 0.5, 0.0, 0.3428], ["Ga", 0.6667, 0.3333, 0.3428], ["Ga", 0.8333, 0.6667, 0.3428], ["Ga", 0.8333, 0.1667, 0.3428], ["N", 0.1667, 0.6667, 0.3303], ["N", 0.3333, 1.0, 0.3303], ["N", 0.1667, 0.1667, 0.3303], ["N", 0.3333, 0.5, 0.3303], ["N", 0.5, 0.8333, 0.3303], ["N", 0.5, 0.3333, 0.3303], ["N", 0.6667, 0.6667, 0.3303], ["N", 0.8333, 1.0, 0.3303], ["N", 0.6667, 0.1667, 0.3303], ["N", 0.8333, 0.5, 0.3303], ["N", 0.0, 0.8333, 0.3303], ["N", 1.0, 0.3333, 0.3303], ["H", 0.3333, 1.0, 0.3106], ["H", 0.1667, 0.1667, 0.3106], ["H", 0.3333, 0.5, 0.3106], ["H", 0.5, 0.8333, 0.3106], ["H", 0.6667, 0.6667, 0.3106], ["H", 0.6667, 0.1667, 0.3106], ["H", 0.8333, 0.5, 0.3106], ["H", 0.0, 0.8333, 0.3106], ["H", 1.0, 0.3333, 0.3106], ["Ga", 0.002, 0.5025, 0.0023], ["Ga", 0.1651, 0.8297, 0.9989], ["Ga", 0.9905, 0.9954, 0.9988], ["Ga", 0.1595, 0.3307, 0.0006], ["Ga", 0.3458, 0.6719, 0.0023], ["Ga", 0.3371, 0.1665, 0.9998], ["Ga", 0.502, 0.5023, 0.9994], ["Ga", 0.6684, 0.8371, 0.0046], ["Ga", 0.4995, 0.9925, 1.0], ["Ga", 0.6597, 0.3286, 0.0013], ["Ga", 0.827, 0.6602, 0.9984], ["Ga", 0.8357, 0.1733, 0.003], ["N", 0.1735, 0.6689, 0.0127], ["N", 0.3315, 0.996, 0.0116], ["N", 0.1639, 0.1619, 0.0101], ["N", 0.3312, 0.494, 0.0118], ["N", 0.5043, 0.8373, 0.016], ["N", 0.4976, 0.3352, 0.0131], ["N", 0.6673, 0.6673, 0.0128], ["N", 0.8365, 0.0062, 0.0143], ["N", 0.6623, 0.1634, 0.0126], ["N", 0.8293, 0.4968, 0.0122], ["N", 0.9959, 0.8292, 0.0104], ["N", 0.0026, 0.3389, 0.0148], ["Ga", 0.1682, 0.6677, 0.0505], ["Ga", 0.3332, 0.999, 0.0498], ["Ga", 0.1663, 0.1657, 0.0495], ["Ga", 0.3333, 0.4989, 0.0501], ["Ga", 0.5003, 0.8344, 0.0523], ["Ga", 0.4995, 0.3337, 0.0506], ["Ga", 0.6668, 0.6658, 0.0506], ["Ga", 0.8346, 0.0012, 0.0514], ["Ga", 0.6653, 0.1655, 0.0506], ["Ga", 0.8324, 0.4997, 0.0503], ["Ga", 0.9994, 0.8326, 0.0494], ["Ga", 0.001, 0.3345, 0.0517], ["N", 0.0, 0.5, 0.0628], ["N", 0.1667, 0.8333, 0.0628], ["N", 0.0, 0.0, 0.0628], ["N", 0.1667, 0.3333, 0.0628], ["N", 0.3333, 0.6667, 0.0628], ["N", 0.3333, 0.1667, 0.0628], ["N", 0.5, 0.5, 0.0628], ["N", 0.6667, 0.8333, 0.0628], ["N", 0.5, 0.0, 0.0628], ["N", 0.6667, 0.3333, 0.0628], ["N", 0.8333, 0.6667, 0.0628], ["N", 0.8333, 0.1667, 0.0628], ["Ga", 0.0, 0.5, 0.1008], ["Ga", 0.1667, 0.8333, 0.1008], ["Ga", 0.0, 0.0, 0.1008], ["Ga", 0.1667, 0.3333, 0.1008], ["Ga", 0.3333, 0.6667, 0.1008], ["Ga", 0.3333, 0.1667, 0.1008], ["Ga", 0.5, 0.5, 0.1008], ["Ga", 0.6667, 0.8333, 0.1008], ["Ga", 0.5, 0.0, 0.1008], ["Ga", 0.6667, 0.3333, 0.1008], ["Ga", 0.8333, 0.6667, 0.1008], ["Ga", 0.8333, 0.1667, 0.1008], ["N", 0.1667, 0.6667, 0.1132], ["N", 0.3333, 1.0, 0.1132], ["N", 0.1667, 0.1667, 0.1132], ["N", 0.3333, 0.5, 0.1132], ["N", 0.5, 0.8333, 0.1132], ["N", 0.5, 0.3333, 0.1132], ["N", 0.6667, 0.6667, 0.1132], ["N", 0.8333, 1.0, 0.1132], ["N", 0.6667, 0.1667, 0.1132], ["N", 0.8333, 0.5, 0.1132], ["N", 0.0, 0.8333, 0.1132], ["N", 1.0, 0.3333, 0.1132], ["Ga", 0.1667, 0.6667, 0.1511], ["Ga", 0.3333, 1.0, 0.1511], ["Ga", 0.1667, 0.1667, 0.1511], ["Ga", 0.3333, 0.5, 0.1511], ["Ga", 0.5, 0.8333, 0.1511], ["Ga", 0.5, 0.3333, 0.1511], ["Ga", 0.6667, 0.6667, 0.1511], ["Ga", 0.8333, 1.0, 0.1511], ["Ga", 0.6667, 0.1667, 0.1511], ["Ga", 0.8333, 0.5, 0.1511], ["Ga", 0.0, 0.8333, 0.1511], ["Ga", 1.0, 0.3333, 0.1511], ["N", 0.0, 0.5, 0.1636], ["N", 0.1667, 0.8333, 0.1636], ["N", 0.0, 0.0, 0.1636], ["N", 0.1667, 0.3333, 0.1636], ["N", 0.3333, 0.6667, 0.1636], ["N", 0.3333, 0.1667, 0.1636], ["N", 0.5, 0.5, 0.1636], ["N", 0.6667, 0.8333, 0.1636], ["N", 0.5, 0.0, 0.1636], ["N", 0.6667, 0.3333, 0.1636], ["N", 0.8333, 0.6667, 0.1636], ["N", 0.8333, 0.1667, 0.1636], ["Ga", 0.0, 0.5, 0.2015], ["Ga", 0.1667, 0.8333, 0.2015], ["Ga", 0.0, 0.0, 0.2015], ["Ga", 0.1667, 0.3333, 0.2015], ["Ga", 0.3333, 0.6667, 0.2015], ["Ga", 0.3333, 0.1667, 0.2015], ["Ga", 0.5, 0.5, 0.2015], ["Ga", 0.6667, 0.8333, 0.2015], ["Ga", 0.5, 0.0, 0.2015], ["Ga", 0.6667, 0.3333, 0.2015], ["Ga", 0.8333, 0.6667, 0.2015], ["Ga", 0.8333, 0.1667, 0.2015], ["N", 0.1667, 0.6667, 0.2139], ["N", 0.3333, 1.0, 0.2139], ["N", 0.1667, 0.1667, 0.2139], ["N", 0.3333, 0.5, 0.2139], ["N", 0.5, 0.8333, 0.2139], ["N", 0.5, 0.3333, 0.2139], ["N", 0.6667, 0.6667, 0.2139], ["N", 0.8333, 1.0, 0.2139], ["N", 0.6667, 0.1667, 0.2139], ["N", 0.8333, 0.5, 0.2139], ["N", 0.0, 0.8333, 0.2139], ["N", 1.0, 0.3333, 0.2139], ["H", 0.3333, 1.0, 0.2337], ["H", 0.1667, 0.1667, 0.2337], ["H", 0.3333, 0.5, 0.2337], ["H", 0.5, 0.8333, 0.2337], ["H", 0.6667, 0.6667, 0.2337], ["H", 0.6667, 0.1667, 0.2337], ["H", 0.8333, 0.5, 0.2337], ["H", 0.0, 0.8333, 0.2337], ["H", 1.0, 0.3333, 0.2337], ["O", 0.1607, 0.2989, 0.7518], ["O", 0.2373, 0.4573, 0.6754], ["Ca", 0.9316, 0.3739, 0.8828], ["O", 0.146, 0.7689, 0.6399], ["O", 0.0321, 0.065, 0.7319], ["O", 0.8814, 0.5032, 0.6974], ["B", 0.4647, 0.5462, 0.7486], ["B", 0.383, 0.0218, 0.5918], ["B", 0.3352, 0.7039, 0.8329], ["O", 0.9306, 0.9777, 0.9641], ["O", 0.4316, 0.2523, 0.741], ["O", 0.9233, 0.8165, 0.6446], ["O", 0.194, 0.2338, 0.6087], ["B", 0.1145, 0.3219, 0.6776], ["Ca", 0.2897, 0.5039, 0.8755], ["O", 0.0066, 0.5408, 0.9671], ["Ca", 0.6646, 0.0266, 0.6101], ["B", 0.0936, 0.6579, 0.8978], ["O", 0.7312, 0.2013, 0.9193], ["B", 0.5249, 0.2226, 0.7365], ["O", 0.488, 0.0048, 0.5806], ["O", 0.4609, 0.6135, 0.9043], ["B", 0.7172, 0.8125, 0.708], ["O", 0.7732, 0.9004, 0.7298], ["O", 0.2542, 0.3266, 0.9086], ["B", 0.6372, 0.21, 0.6557], ["O", 0.5833, 0.7915, 0.7028], ["O", 0.5159, 0.0163, 0.8991], ["Ca", 0.2387, 0.6335, 0.6494], ["O", 0.6152, 0.1861, 0.7327], ["Ca", 0.3399, 0.215, 0.6442], ["O", 0.3419, 0.9571, 0.6163], ["O", 0.6829, 0.8498, 0.5827], ["Ca", 0.6897, 0.6839, 0.6539], ["Ca", 0.5099, 0.951, 0.7145], ["O", 0.7797, 0.7568, 0.6951], ["B", 0.9328, 0.3432, 0.6285], ["O", 0.4694, 0.6265, 0.6685], ["B", 0.7816, 0.2953, 0.5889], ["O", 0.8719, 0.228, 0.969], ["Ca", 0.244, 0.4492, 0.7849], ["O", 0.0981, 0.2285, 0.6581], ["B", 0.5527, 0.7058, 0.9207], ["O", 0.5493, 0.487, 0.5769], ["B", 0.8087, 0.9658, 0.9552], ["O", 0.3535, 0.8232, 0.8378], ["Ca", 0.8458, 0.287, 0.7125], ["O", 0.6538, 0.6522, 0.6097], ["O", 0.4101, 0.3885, 0.673], ["Ca", 0.9887, 0.8298, 0.917], ["B", 0.0464, 0.1885, 0.7442], ["O", 0.8259, 0.3468, 0.6139], ["O", 0.0429, 0.2944, 0.6992], ["O", 0.9673, 0.2757, 0.9278], ["O", 0.8043, 0.6371, 0.5803], ["O", 0.7943, 0.5418, 0.6578], ["B", 0.7486, 0.0744, 0.6706], ["O", 0.5282, 0.5158, 0.9632], ["Ca", 0.8235, 0.4336, 0.9402], ["B", 0.0818, 0.2961, 0.8354], ["B", 0.6508, 0.7772, 0.6059], ["O", 0.1745, 0.7942, 0.5788], ["B", 0.3122, 0.743, 0.7636], ["O", 0.0917, 0.2747, 0.8122], ["O", 0.1555, 0.0667, 0.9132], ["O", 0.9003, 0.1426, 0.7461], ["B", 0.5298, 0.8302, 0.9592], ["O", 0.7968, 0.0258, 0.9332], ["Ca", 0.3463, 0.8777, 0.9306], ["B", 0.1236, 0.657, 0.9563], ["B", 0.4765, 0.7329, 0.6845], ["O", 0.9607, 0.5942, 0.9094], ["B", 0.8655, 0.0107, 0.8891], ["B", 0.6676, 0.5868, 0.5876], ["B", 0.8004, 0.4538, 0.6757], ["O", 0.6997, 0.3379, 0.5781], ["O", 0.7814, 0.6276, 0.9624], ["O", 0.4704, 0.562, 0.7729], ["B", 0.889, 0.0215, 0.7339], ["O", 0.1577, 0.3667, 0.577], ["O", 0.9895, 0.0433, 0.6261], ["B", 0.1459, 0.665, 0.5859], ["O", 0.3781, 0.1647, 0.9653], ["B", 0.2265, 0.9888, 0.6959], ["B", 0.5861, 0.1256, 0.9145], ["B", 0.9906, 0.2794, 0.9546], ["B", 0.2205, 0.3603, 0.5986], ["B", 0.6557, 0.6102, 0.9526], ["O", 0.7296, 0.3081, 0.6738], ["O", 0.2127, 0.6429, 0.9412], ["O", 0.9263, 0.2162, 0.6276], ["O", 0.6682, 0.1001, 0.6523], ["Ca", 0.3134, 0.507, 0.9409], ["O", 0.6312, 0.3032, 0.9655], ["Ca", 0.3506, 0.9594, 0.8688], ["O", 0.1716, 0.8048, 0.8984], ["O", 0.7267, 0.3391, 0.8669], ["O", 0.3348, 0.1038, 0.5816], ["O", 0.1242, 0.3333, 0.9646], ["Ca", 0.9618, 0.7245, 0.6844], ["O", 0.2329, 0.6472, 0.6036], ["O", 0.399, 0.8491, 0.7514], ["B", 0.373, 0.4839, 0.672], ["O", 0.284, 0.1127, 0.6877], ["O", 0.3064, 0.4838, 0.6119], ["Ca", 0.2922, 0.2921, 0.7146], ["O", 0.4391, 0.6961, 0.9715], ["O", 0.0239, 0.0392, 0.5811], ["O", 0.813, 0.1972, 0.5795], ["O", 0.5046, 0.1677, 0.9288], ["O", 0.0257, 0.5463, 0.5791], ["O", 0.0169, 0.4587, 0.6416], ["O", 0.8768, 0.9048, 0.8879], ["O", 0.6265, 0.8275, 0.6277], ["O", 0.3987, 0.6445, 0.5753], ["B", 0.5983, 0.2653, 0.8618], ["O", 0.1488, 0.7924, 0.9629], ["Ca", 0.9188, 0.5924, 0.6203], ["B", 0.3143, 0.5912, 0.5955], ["O", 0.8556, 0.1222, 0.8914], ["O", 0.5334, 0.2109, 0.6441], ["B", 0.5044, 0.214, 0.9539], ["O", 0.5261, 0.8057, 0.9316], ["O", 0.4687, 0.1895, 0.8583], ["O", 0.3178, 0.5816, 0.8327], ["O", 0.6828, 0.88, 0.9689], ["O", 0.3873, 0.7791, 0.6829], ["O", 0.0762, 0.3195, 0.8595], ["B", 0.2149, 0.8951, 0.6288], ["B", 0.0725, 0.1087, 0.6027], ["O", 0.1388, 0.5767, 0.886], ["O", 0.4409, 0.5206, 0.7248], ["O", 0.1588, 0.9852, 0.6319], ["O", 0.854, 0.0525, 0.6622], ["B", 0.0168, 0.9364, 0.6352], ["O", 0.6646, 0.6912, 0.9314], ["O", 0.2287, 0.64, 0.7774], ["B", 0.8326, 0.1517, 0.92], ["B", 0.2043, 0.1957, 0.9105], ["B", 0.965, 0.1428, 0.6455], ["O", 0.7193, 0.0727, 0.6957], ["O", 0.1719, 0.8669, 0.7044], ["O", 0.4968, 0.9392, 0.9656]]}, "structure_after_r2scan": {"lattice_angstrom": [[9.567, 5.524, 0.0], [-9.567, 5.524, 0.0], [0.0, 0.0, 51.55]], "sites_fractional": [["Ga", 0.0021, 0.5055, 0.5439], ["Ga", 0.1666, 0.8308, 0.5433], ["Ga", 0.0028, 0.008, 0.5466], ["Ga", 0.1662, 0.3367, 0.5426], ["Ga", 0.3409, 0.6668, 0.5426], ["Ga", 0.3348, 0.1611, 0.546], ["Ga", 0.5022, 0.499, 0.543], ["Ga", 0.6678, 0.8358, 0.5461], ["Ga", 0.497, 0.0019, 0.5447], ["Ga", 0.6659, 0.3339, 0.5425], ["Ga", 0.8311, 0.6641, 0.5446], ["Ga", 0.8298, 0.1728, 0.5446], ["N", 0.1722, 0.6663, 0.5309], ["N", 0.3305, 0.9967, 0.5311], ["N", 0.1706, 0.1688, 0.533], ["N", 0.3364, 0.4982, 0.5305], ["N", 0.5047, 0.8389, 0.5323], ["N", 0.4966, 0.3283, 0.5316], ["N", 0.6684, 0.6717, 0.5317], ["N", 0.8352, 0.0055, 0.5337], ["N", 0.6624, 0.1646, 0.5309], ["N", 0.8352, 0.5027, 0.531], ["N", 0.9988, 0.8366, 0.5338], ["N", 0.9976, 0.3361, 0.5316], ["Ga", 0.1675, 0.6664, 0.4936], ["Ga", 0.3336, 0.0, 0.4939], ["Ga", 0.1678, 0.1666, 0.4947], ["Ga", 0.334, 0.4996, 0.4933], ["Ga", 0.5015, 0.8351, 0.4943], ["Ga", 0.4989, 0.3319, 0.494], ["Ga", 0.6671, 0.6681, 0.4941], ["Ga", 0.8335, 0.0007, 0.4951], ["Ga", 0.6659, 0.1658, 0.4938], ["Ga", 0.8338, 0.5007, 0.4937], ["Ga", 0.9994, 0.834, 0.4949], ["Ga", 0.999, 0.3338, 0.494], ["N", 0.0, 0.5, 0.4815], ["N", 0.1667, 0.8333, 0.4815], ["N", 0.0, 0.0, 0.4815], ["N", 0.1667, 0.3333, 0.4815], ["N", 0.3333, 0.6667, 0.4815], ["N", 0.3333, 0.1667, 0.4815], ["N", 0.5, 0.5, 0.4815], ["N", 0.6667, 0.8333, 0.4815], ["N", 0.5, 0.0, 0.4815], ["N", 0.6667, 0.3333, 0.4815], ["N", 0.8333, 0.6667, 0.4815], ["N", 0.8333, 0.1667, 0.4815], ["Ga", 0.0, 0.5, 0.4435], ["Ga", 0.1667, 0.8333, 0.4435], ["Ga", 0.0, 0.0, 0.4435], ["Ga", 0.1667, 0.3333, 0.4435], ["Ga", 0.3333, 0.6667, 0.4435], ["Ga", 0.3333, 0.1667, 0.4435], ["Ga", 0.5, 0.5, 0.4435], ["Ga", 0.6667, 0.8333, 0.4435], ["Ga", 0.5, 0.0, 0.4435], ["Ga", 0.6667, 0.3333, 0.4435], ["Ga", 0.8333, 0.6667, 0.4435], ["Ga", 0.8333, 0.1667, 0.4435], ["N", 0.1667, 0.6667, 0.4311], ["N", 0.3333, 1.0, 0.4311], ["N", 0.1667, 0.1667, 0.4311], ["N", 0.3333, 0.5, 0.4311], ["N", 0.5, 0.8333, 0.4311], ["N", 0.5, 0.3333, 0.4311], ["N", 0.6667, 0.6667, 0.4311], ["N", 0.8333, 1.0, 0.4311], ["N", 0.6667, 0.1667, 0.4311], ["N", 0.8333, 0.5, 0.4311], ["N", 0.0, 0.8333, 0.4311], ["N", 1.0, 0.3333, 0.4311], ["Ga", 0.1667, 0.6667, 0.3931], ["Ga", 0.3333, 1.0, 0.3931], ["Ga", 0.1667, 0.1667, 0.3931], ["Ga", 0.3333, 0.5, 0.3931], ["Ga", 0.5, 0.8333, 0.3931], ["Ga", 0.5, 0.3333, 0.3931], ["Ga", 0.6667, 0.6667, 0.3931], ["Ga", 0.8333, 1.0, 0.3931], ["Ga", 0.6667, 0.1667, 0.3931], ["Ga", 0.8333, 0.5, 0.3931], ["Ga", 0.0, 0.8333, 0.3931], ["Ga", 1.0, 0.3333, 0.3931], ["N", 0.0, 0.5, 0.3807], ["N", 0.1667, 0.8333, 0.3807], ["N", 0.0, 0.0, 0.3807], ["N", 0.1667, 0.3333, 0.3807], ["N", 0.3333, 0.6667, 0.3807], ["N", 0.3333, 0.1667, 0.3807], ["N", 0.5, 0.5, 0.3807], ["N", 0.6667, 0.8333, 0.3807], ["N", 0.5, 0.0, 0.3807], ["N", 0.6667, 0.3333, 0.3807], ["N", 0.8333, 0.6667, 0.3807], ["N", 0.8333, 0.1667, 0.3807], ["Ga", 0.0, 0.5, 0.3428], ["Ga", 0.1667, 0.8333, 0.3428], ["Ga", 0.0, 0.0, 0.3428], ["Ga", 0.1667, 0.3333, 0.3428], ["Ga", 0.3333, 0.6667, 0.3428], ["Ga", 0.3333, 0.1667, 0.3428], ["Ga", 0.5, 0.5, 0.3428], ["Ga", 0.6667, 0.8333, 0.3428], ["Ga", 0.5, 0.0, 0.3428], ["Ga", 0.6667, 0.3333, 0.3428], ["Ga", 0.8333, 0.6667, 0.3428], ["Ga", 0.8333, 0.1667, 0.3428], ["N", 0.1667, 0.6667, 0.3303], ["N", 0.3333, 1.0, 0.3303], ["N", 0.1667, 0.1667, 0.3303], ["N", 0.3333, 0.5, 0.3303], ["N", 0.5, 0.8333, 0.3303], ["N", 0.5, 0.3333, 0.3303], ["N", 0.6667, 0.6667, 0.3303], ["N", 0.8333, 1.0, 0.3303], ["N", 0.6667, 0.1667, 0.3303], ["N", 0.8333, 0.5, 0.3303], ["N", 0.0, 0.8333, 0.3303], ["N", 1.0, 0.3333, 0.3303], ["H", 0.3333, 1.0, 0.3106], ["H", 0.1667, 0.1667, 0.3106], ["H", 0.3333, 0.5, 0.3106], ["H", 0.5, 0.8333, 0.3106], ["H", 0.6667, 0.6667, 0.3106], ["H", 0.6667, 0.1667, 0.3106], ["H", 0.8333, 0.5, 0.3106], ["H", 0.0, 0.8333, 0.3106], ["H", 1.0, 0.3333, 0.3106], ["Ga", 0.0011, 0.5034, 0.0017], ["Ga", 0.1632, 0.8296, 0.9986], ["Ga", 0.9886, 0.9956, 0.9981], ["Ga", 0.1591, 0.3318, 0.9999], ["Ga", 0.3438, 0.6707, 0.0017], ["Ga", 0.3367, 0.1663, 0.9991], ["Ga", 0.501, 0.5025, 0.9988], ["Ga", 0.6672, 0.8374, 0.0038], ["Ga", 0.4974, 0.9914, 0.9994], ["Ga", 0.6594, 0.3291, 0.0005], ["Ga", 0.8252, 0.6615, 0.9976], ["Ga", 0.8346, 0.1738, 0.0026], ["N", 0.1723, 0.6692, 0.0124], ["N", 0.3303, 0.9957, 0.0113], ["N", 0.1633, 0.1623, 0.0096], ["N", 0.3308, 0.4942, 0.0117], ["N", 0.503, 0.8365, 0.0156], ["N", 0.4972, 0.3353, 0.0126], ["N", 0.6661, 0.6679, 0.0125], ["N", 0.8351, 0.0065, 0.0139], ["N", 0.6609, 0.1633, 0.0122], ["N", 0.8285, 0.498, 0.0117], ["N", 0.9944, 0.8298, 0.0101], ["N", 0.0017, 0.3395, 0.0145], ["Ga", 0.1681, 0.6677, 0.0503], ["Ga", 0.333, 0.9989, 0.0497], ["Ga", 0.1661, 0.1657, 0.0492], ["Ga", 0.3332, 0.4988, 0.05], ["Ga", 0.5002, 0.8344, 0.0519], ["Ga", 0.4994, 0.3339, 0.0503], ["Ga", 0.6667, 0.666, 0.0504], ["Ga", 0.8343, 0.0013, 0.0512], ["Ga", 0.665, 0.1655, 0.0503], ["Ga", 0.8322, 0.4999, 0.05], ["Ga", 0.9989, 0.8326, 0.0493], ["Ga", 0.0009, 0.3346, 0.0514], ["N", 0.0, 0.5, 0.0628], ["N", 0.1667, 0.8333, 0.0628], ["N", 0.0, 0.0, 0.0628], ["N", 0.1667, 0.3333, 0.0628], ["N", 0.3333, 0.6667, 0.0628], ["N", 0.3333, 0.1667, 0.0628], ["N", 0.5, 0.5, 0.0628], ["N", 0.6667, 0.8333, 0.0628], ["N", 0.5, 0.0, 0.0628], ["N", 0.6667, 0.3333, 0.0628], ["N", 0.8333, 0.6667, 0.0628], ["N", 0.8333, 0.1667, 0.0628], ["Ga", 0.0, 0.5, 0.1008], ["Ga", 0.1667, 0.8333, 0.1008], ["Ga", 0.0, 0.0, 0.1008], ["Ga", 0.1667, 0.3333, 0.1008], ["Ga", 0.3333, 0.6667, 0.1008], ["Ga", 0.3333, 0.1667, 0.1008], ["Ga", 0.5, 0.5, 0.1008], ["Ga", 0.6667, 0.8333, 0.1008], ["Ga", 0.5, 0.0, 0.1008], ["Ga", 0.6667, 0.3333, 0.1008], ["Ga", 0.8333, 0.6667, 0.1008], ["Ga", 0.8333, 0.1667, 0.1008], ["N", 0.1667, 0.6667, 0.1132], ["N", 0.3333, 1.0, 0.1132], ["N", 0.1667, 0.1667, 0.1132], ["N", 0.3333, 0.5, 0.1132], ["N", 0.5, 0.8333, 0.1132], ["N", 0.5, 0.3333, 0.1132], ["N", 0.6667, 0.6667, 0.1132], ["N", 0.8333, 1.0, 0.1132], ["N", 0.6667, 0.1667, 0.1132], ["N", 0.8333, 0.5, 0.1132], ["N", 0.0, 0.8333, 0.1132], ["N", 1.0, 0.3333, 0.1132], ["Ga", 0.1667, 0.6667, 0.1511], ["Ga", 0.3333, 1.0, 0.1511], ["Ga", 0.1667, 0.1667, 0.1511], ["Ga", 0.3333, 0.5, 0.1511], ["Ga", 0.5, 0.8333, 0.1511], ["Ga", 0.5, 0.3333, 0.1511], ["Ga", 0.6667, 0.6667, 0.1511], ["Ga", 0.8333, 1.0, 0.1511], ["Ga", 0.6667, 0.1667, 0.1511], ["Ga", 0.8333, 0.5, 0.1511], ["Ga", 0.0, 0.8333, 0.1511], ["Ga", 1.0, 0.3333, 0.1511], ["N", 0.0, 0.5, 0.1636], ["N", 0.1667, 0.8333, 0.1636], ["N", 0.0, 0.0, 0.1636], ["N", 0.1667, 0.3333, 0.1636], ["N", 0.3333, 0.6667, 0.1636], ["N", 0.3333, 0.1667, 0.1636], ["N", 0.5, 0.5, 0.1636], ["N", 0.6667, 0.8333, 0.1636], ["N", 0.5, 0.0, 0.1636], ["N", 0.6667, 0.3333, 0.1636], ["N", 0.8333, 0.6667, 0.1636], ["N", 0.8333, 0.1667, 0.1636], ["Ga", 0.0, 0.5, 0.2015], ["Ga", 0.1667, 0.8333, 0.2015], ["Ga", 0.0, 0.0, 0.2015], ["Ga", 0.1667, 0.3333, 0.2015], ["Ga", 0.3333, 0.6667, 0.2015], ["Ga", 0.3333, 0.1667, 0.2015], ["Ga", 0.5, 0.5, 0.2015], ["Ga", 0.6667, 0.8333, 0.2015], ["Ga", 0.5, 0.0, 0.2015], ["Ga", 0.6667, 0.3333, 0.2015], ["Ga", 0.8333, 0.6667, 0.2015], ["Ga", 0.8333, 0.1667, 0.2015], ["N", 0.1667, 0.6667, 0.2139], ["N", 0.3333, 1.0, 0.2139], ["N", 0.1667, 0.1667, 0.2139], ["N", 0.3333, 0.5, 0.2139], ["N", 0.5, 0.8333, 0.2139], ["N", 0.5, 0.3333, 0.2139], ["N", 0.6667, 0.6667, 0.2139], ["N", 0.8333, 1.0, 0.2139], ["N", 0.6667, 0.1667, 0.2139], ["N", 0.8333, 0.5, 0.2139], ["N", 0.0, 0.8333, 0.2139], ["N", 1.0, 0.3333, 0.2139], ["H", 0.3333, 1.0, 0.2337], ["H", 0.1667, 0.1667, 0.2337], ["H", 0.3333, 0.5, 0.2337], ["H", 0.5, 0.8333, 0.2337], ["H", 0.6667, 0.6667, 0.2337], ["H", 0.6667, 0.1667, 0.2337], ["H", 0.8333, 0.5, 0.2337], ["H", 0.0, 0.8333, 0.2337], ["H", 1.0, 0.3333, 0.2337], ["O", 0.1456, 0.3239, 0.7466], ["O", 0.216, 0.4615, 0.6794], ["Ca", 0.939, 0.3628, 0.8797], ["O", 0.1276, 0.7739, 0.6368], ["O", 0.0084, 0.0951, 0.7253], ["O", 0.8258, 0.5096, 0.7008], ["B", 0.4569, 0.5536, 0.7433], ["B", 0.3754, 0.0314, 0.5918], ["B", 0.3182, 0.6702, 0.8205], ["O", 0.9253, 0.977, 0.9635], ["O", 0.3793, 0.2405, 0.7462], ["O", 0.9108, 0.8315, 0.6484], ["O", 0.1775, 0.2389, 0.61], ["B", 0.0812, 0.3347, 0.6789], ["Ca", 0.3074, 0.5609, 0.8671], ["O", 0.0065, 0.539, 0.9663], ["Ca", 0.6565, 0.0366, 0.6102], ["B", 0.0869, 0.6544, 0.8973], ["O", 0.7316, 0.1988, 0.9162], ["B", 0.4759, 0.2155, 0.7412], ["O", 0.4805, 0.013, 0.5808], ["O", 0.4596, 0.6213, 0.9011], ["B", 0.6872, 0.826, 0.7099], ["O", 0.7516, 0.9229, 0.7302], ["O", 0.2568, 0.3142, 0.912], ["B", 0.6214, 0.2291, 0.6535], ["O", 0.5473, 0.7929, 0.7069], ["O", 0.5108, 0.0131, 0.8976], ["Ca", 0.2162, 0.6416, 0.6507], ["O", 0.5671, 0.1834, 0.7351], ["Ca", 0.3358, 0.2254, 0.6411], ["O", 0.3303, 0.9709, 0.6166], ["O", 0.6749, 0.8564, 0.582], ["Ca", 0.6665, 0.6978, 0.6541], ["Ca", 0.4812, 0.9576, 0.7155], ["O", 0.7473, 0.7722, 0.6958], ["B", 0.9195, 0.3533, 0.6292], ["O", 0.4447, 0.6351, 0.6705], ["B", 0.7755, 0.3038, 0.5885], ["O", 0.8687, 0.2249, 0.9683], ["Ca", 0.2568, 0.4107, 0.7845], ["O", 0.0723, 0.2356, 0.6611], ["B", 0.5467, 0.7064, 0.9192], ["O", 0.5435, 0.4976, 0.5771], ["B", 0.8025, 0.9639, 0.9547], ["O", 0.3409, 0.7557, 0.8407], ["Ca", 0.7985, 0.2973, 0.7134], ["O", 0.6529, 0.6647, 0.6096], ["O", 0.3871, 0.3954, 0.6697], ["Ca", 0.9861, 0.8232, 0.9182], ["B", 0.0269, 0.2176, 0.739], ["O", 0.8198, 0.3598, 0.6132], ["O", 0.99, 0.3202, 0.6965], ["O", 0.9651, 0.2739, 0.9275], ["O", 0.799, 0.6421, 0.5802], ["O", 0.7689, 0.5547, 0.6586], ["B", 0.7229, 0.0867, 0.6708], ["O", 0.5266, 0.5167, 0.9628], ["Ca", 0.8269, 0.4245, 0.9386], ["B", 0.1106, 0.288, 0.8352], ["B", 0.6401, 0.7842, 0.6052], ["O", 0.1784, 0.8037, 0.5783], ["B", 0.3492, 0.7865, 0.7746], ["O", 0.1185, 0.2423, 0.8135], ["O", 0.1591, 0.0542, 0.916], ["O", 0.8826, 0.1688, 0.7441], ["B", 0.5203, 0.8262, 0.9582], ["O", 0.7906, 0.0228, 0.9324], ["Ca", 0.3374, 0.891, 0.9303], ["B", 0.1205, 0.6581, 0.9554], ["B", 0.4465, 0.7366, 0.6873], ["O", 0.9545, 0.5921, 0.909], ["B", 0.874, 0.0072, 0.8895], ["B", 0.6632, 0.5954, 0.5877], ["B", 0.7606, 0.4641, 0.6775], ["O", 0.6919, 0.3423, 0.5772], ["O", 0.7809, 0.6366, 0.9615], ["O", 0.4516, 0.5847, 0.7667], ["B", 0.8674, 0.0472, 0.7315], ["O", 0.1538, 0.3718, 0.5767], ["O", 0.9712, 0.0503, 0.6275], ["B", 0.142, 0.6743, 0.5867], ["O", 0.3809, 0.1628, 0.9647], ["B", 0.2154, 0.9938, 0.6941], ["B", 0.5848, 0.1211, 0.913], ["B", 0.9889, 0.278, 0.9543], ["B", 0.2098, 0.3659, 0.5992], ["B", 0.6522, 0.6132, 0.9519], ["O", 0.6936, 0.3188, 0.6742], ["O", 0.2071, 0.649, 0.9389], ["O", 0.912, 0.2258, 0.6285], ["O", 0.6527, 0.1191, 0.6515], ["Ca", 0.3032, 0.5074, 0.9372], ["O", 0.6343, 0.3057, 0.9645], ["Ca", 0.3506, 0.9258, 0.8652], ["O", 0.1669, 0.8006, 0.8973], ["O", 0.7408, 0.3055, 0.8583], ["O", 0.3278, 0.1125, 0.5809], ["O", 0.1225, 0.3359, 0.9641], ["Ca", 0.923, 0.7325, 0.6883], ["O", 0.225, 0.6534, 0.605], ["O", 0.3918, 0.8597, 0.755], ["B", 0.3498, 0.49, 0.6728], ["O", 0.29, 0.1174, 0.686], ["O", 0.2962, 0.4885, 0.6125], ["Ca", 0.2774, 0.2904, 0.7113], ["O", 0.4279, 0.693, 0.9702], ["O", 0.0117, 0.0448, 0.5821], ["O", 0.8087, 0.206, 0.5794], ["O", 0.5069, 0.164, 0.9284], ["O", 0.0225, 0.5573, 0.5789], ["O", 1.0, 0.4674, 0.643], ["O", 0.8836, 0.9008, 0.888], ["O", 0.6056, 0.8308, 0.6264], ["O", 0.3877, 0.65, 0.5761], ["B", 0.6144, 0.2228, 0.8528], ["O", 0.1426, 0.7923, 0.9625], ["Ca", 0.8995, 0.5991, 0.6216], ["B", 0.3064, 0.5984, 0.5967], ["O", 0.8653, 0.1197, 0.8909], ["O", 0.5356, 0.2396, 0.6376], ["B", 0.5076, 0.2133, 0.9532], ["O", 0.5182, 0.8035, 0.9307], ["O", 0.488, 0.1398, 0.8476], ["O", 0.3046, 0.5429, 0.8219], ["O", 0.6763, 0.8766, 0.9681], ["O", 0.3605, 0.7862, 0.6845], ["O", 0.1011, 0.333, 0.8573], ["B", 0.1995, 0.9045, 0.628], ["B", 0.0559, 0.1136, 0.604], ["O", 0.1289, 0.5728, 0.8847], ["O", 0.4501, 0.5097, 0.7207], ["O", 0.1426, 0.9935, 0.6319], ["O", 0.8263, 0.0597, 0.6629], ["B", 0.0019, 0.9472, 0.6373], ["O", 0.6558, 0.6877, 0.9301], ["O", 0.2952, 0.7107, 0.7947], ["B", 0.8328, 0.149, 0.919], ["B", 0.2089, 0.1846, 0.9143], ["B", 0.9432, 0.1515, 0.6475], ["O", 0.6834, 0.0792, 0.6955], ["O", 0.146, 0.8734, 0.7033], ["O", 0.4903, 0.9373, 0.9648]]}, "definitions": "The barrier for holes is the channel's valence edge less the insulator's, and that for electrons is the insulator's conduction edge less the channel's. By our own rule, the glass's valence edge passes over one filled level for every 20 anions, which in oxides usually puts it 0.2 to 0.7 eV under the highest, and with nitrogen can put it further. Its conduction edge passes over up to as many empty levels that are spread over fewer than ten atoms.", "run_times": ["r²SCAN and HSE06 on the channel's crystal (4 atoms): 11 s on 16 vCPUs (Intel Xeon).", "melt, quench and vibrations of the glass with PET-MAD, 6 runs (127 atoms): 3,410 to 4,682 s each on 4 vCPUs (AMD EPYC).", "r²SCAN relaxation of the glass in the DFT code, 6 runs (127 atoms): 253 to 1,077 s each on 16 vCPUs (AMD EPYC, Intel Xeon).", "levels of the glass in the DFT code, once with HSE06 and twice with dielectric-dependent PBE0, 6 runs (127 atoms): 277 to 637 s each on 16 vCPUs (AMD EPYC, Intel Xeon).", "melt and quench of the insulator on the channel with PET-MAD, 10 runs (311 atoms): 956 to 3,292 s each on 16 vCPUs (AMD EPYC, Intel Xeon).", "r²SCAN relaxation of the stack in the DFT code, 10 runs (401 atoms): 526 to 1,733 s each on 16 vCPUs (AMD EPYC, Intel Xeon)."]}